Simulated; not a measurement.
{"formula": "Mg2ZnTe3", "space_group": "Cc", "property": "infrared spectrum", "method": {"name": "r²SCAN+rVV10, from the harmonic vibrations at Γ and the Born charges, with the response to a field in r²SCAN", "program": "dft", "known_error": "In our tests of r²SCAN on 200 measured infrared and Raman lines of 41 crystals, half of the frequencies were within 1.6% and nine in ten within 7%, soft ones worst, but no intensity was compared with a measurement."}, "notes": ["By symmetry, the optical modes are 16A′ + 17A″, seen in both Raman and infrared spectra.", "Only a few kinds of bond are examined in naming a mode's motion, so it may also stretch others.", "The lines are at their harmonic, transverse frequencies. Stability away from Γ wasn't calculated. Intensities are areas, averaged over directions and for a mole of the formula as it's written. A relative one has the largest as 100. Brackets give the direction of the field that is absorbed. Only the main shares of the kinetic energy are given.", "The values leave out spin–orbit coupling.", "The remaining notes are on the crystal's structure and ground state.", "The gap in r²SCAN+rVV10 is typically 20 to 30% too narrow, by our tests.", "With spin–orbit coupling a gap in r²SCAN+rVV10 is usually too narrow, so it needn't be nearer the real one than the gap without."], "caution": "Some of these results are doubtful; see the notes after them.", "values": {"infrared_active_lines": 33, "strongest_line_cm-1": 241, "its_intensity_km_per_mol": 258, "total_intensity_km_per_mol": 1338, "highest_polar_longitudinal_frequency_cm-1": 286, "lines": [{"frequency_cm-1": 40, "symmetry": "A″ (∥ b)", "relative_intensity": 0, "raman_active": true, "kinetic_energy": "Te 75%, Zn 16%"}, {"frequency_cm-1": 40, "symmetry": "A′ (⊥ b)", "relative_intensity": 0, "raman_active": true, "kinetic_energy": "Te 76%"}, {"frequency_cm-1": 53, "symmetry": "A′ (⊥ b)", "relative_intensity": 0, "raman_active": true, "kinetic_energy": "Te 81%"}, {"frequency_cm-1": 53, "symmetry": "A″ (∥ b)", "relative_intensity": 0, "raman_active": true, "kinetic_energy": "Te 73%, Zn 18%"}, {"frequency_cm-1": 59, "symmetry": "A′ (⊥ b)", "relative_intensity": 0, "raman_active": true, "kinetic_energy": "Te 69%, Zn 23%"}, {"frequency_cm-1": 62, "symmetry": "A″ (∥ b)", "relative_intensity": 0, "raman_active": true, "kinetic_energy": "Te 77%"}, {"frequency_cm-1": 75, "symmetry": "A″ (∥ b)", "relative_intensity": 0, "raman_active": true, "kinetic_energy": "Te 73%, Zn 16%"}, {"frequency_cm-1": 76, "symmetry": "A′ (⊥ b)", "relative_intensity": 0, "raman_active": true, "kinetic_energy": "Te 74%"}, {"frequency_cm-1": 80, "symmetry": "A″ (∥ b)", "relative_intensity": 0, "raman_active": true, "kinetic_energy": "Te 73%, Zn 15%"}, {"frequency_cm-1": 80, "symmetry": "A′ (⊥ b)", "relative_intensity": 0, "raman_active": true, "kinetic_energy": "Te 71%, Zn 18%"}, {"frequency_cm-1": 114, "symmetry": "A′ (⊥ b)", "relative_intensity": 0, "raman_active": true, "kinetic_energy": "Te 97%"}, {"frequency_cm-1": 115, "symmetry": "A″ (∥ b)", "relative_intensity": 0, "raman_active": true, "kinetic_energy": "Te 97%"}, {"frequency_cm-1": 122, "symmetry": "A″ (∥ b)", "relative_intensity": 0, "raman_active": true, "kinetic_energy": "Te 93%"}, {"frequency_cm-1": 124, "symmetry": "A′ (⊥ b)", "relative_intensity": 0, "raman_active": true, "kinetic_energy": "Te 95%"}, {"frequency_cm-1": 127, "symmetry": "A″ (∥ b)", "relative_intensity": 0, "raman_active": true, "kinetic_energy": "Te 97%"}, {"frequency_cm-1": 166, "symmetry": "A′ (⊥ b)", "relative_intensity": 21, "raman_active": true, "kinetic_energy": "Zn 63%, Te 37%", "motion": "stretches Zn–Te"}, {"frequency_cm-1": 166, "symmetry": "A″ (∥ b)", "relative_intensity": 0, "raman_active": true, "kinetic_energy": "Zn 65%, Te 35%", "motion": "stretches Zn–Te"}, {"frequency_cm-1": 167, "symmetry": "A′ (⊥ b)", "relative_intensity": 18, "raman_active": true, "kinetic_energy": "Zn 68%, Te 32%", "motion": "stretches Zn–Te"}, {"frequency_cm-1": 168, "symmetry": "A″ (∥ b)", "relative_intensity": 27, "raman_active": true, "kinetic_energy": "Zn 64%, Te 36%", "motion": "stretches Zn–Te"}, {"frequency_cm-1": 171, "symmetry": "A′ (⊥ b)", "relative_intensity": 28, "raman_active": true, "kinetic_energy": "Zn 60%, Te 40%", "motion": "stretches Zn–Te"}, {"frequency_cm-1": 172, "symmetry": "A″ (∥ b)", "relative_intensity": 5, "raman_active": true, "kinetic_energy": "Zn 70%, Te 29%", "motion": "stretches Zn–Te"}, {"frequency_cm-1": 241, "symmetry": "A′ (⊥ b)", "relative_intensity": 100, "raman_active": true, "kinetic_energy": "Mg 83%, Te 16%", "motion": "stretches Mg–Te"}, {"frequency_cm-1": 242, "symmetry": "A″ (∥ b)", "relative_intensity": 8, "raman_active": true, "kinetic_energy": "Mg 84%, Te 16%", "motion": "stretches Mg–Te"}, {"frequency_cm-1": 243, "symmetry": "A′ (⊥ b)", "relative_intensity": 7, "raman_active": true, "kinetic_energy": "Mg 84%, Te 16%", "motion": "stretches Mg–Te"}, {"frequency_cm-1": 243, "symmetry": "A″ (∥ b)", "relative_intensity": 8, "raman_active": true, "kinetic_energy": "Mg 84%, Te 16%", "motion": "stretches Mg–Te"}, {"frequency_cm-1": 246, "symmetry": "A′ (⊥ b)", "relative_intensity": 27, "raman_active": true, "kinetic_energy": "Mg 85%, Te 15%", "motion": "stretches Mg–Te"}, {"frequency_cm-1": 248, "symmetry": "A″ (∥ b)", "relative_intensity": 82, "raman_active": true, "kinetic_energy": "Mg 88%", "motion": "stretches Mg–Te"}, {"frequency_cm-1": 249, "symmetry": "A′ (⊥ b)", "relative_intensity": 56, "raman_active": true, "kinetic_energy": "Mg 85%", "motion": "stretches Mg–Te"}, {"frequency_cm-1": 249, "symmetry": "A″ (∥ b)", "relative_intensity": 5, "raman_active": true, "kinetic_energy": "Mg 87%", "motion": "stretches Mg–Te"}, {"frequency_cm-1": 256, "symmetry": "A′ (⊥ b)", "relative_intensity": 52, "raman_active": true, "kinetic_energy": "Mg 92%", "motion": "stretches Mg–Te"}, {"frequency_cm-1": 259, "symmetry": "A″ (∥ b)", "relative_intensity": 37, "raman_active": true, "kinetic_energy": "Mg 94%", "motion": "stretches Mg–Te"}, {"frequency_cm-1": 262, "symmetry": "A′ (⊥ b)", "relative_intensity": 34, "raman_active": true, "kinetic_energy": "Mg 94%", "motion": "stretches Mg–Te"}, {"frequency_cm-1": 270, "symmetry": "A″ (∥ b)", "relative_intensity": 3, "raman_active": true, "kinetic_energy": "Mg 95%", "motion": "stretches Mg–Te"}]}, "structure": {"cell": {"a": 7.737, "b": 13.444, "c": 7.714, "beta": 109.17}, "sites": [["Mg", "4a", 0, 0.0841, 0], ["Mg", "4a", 0.0006, 0.253, 0.5006], ["Zn", "4a", 0.0012, 0.4199, 0.0014], ["Te", "4a", 0.3633, 0.4159, 0.1189], ["Te", "4a", 0.3799, 0.2421, 0.6199], ["Te", "4a", 0.3824, 0.077, 0.1364]], "relaxed_in": "r²SCAN+rVV10", "starting_structure": "a calculated one from the Alexandria database"}, "ground_state": {"method": "r²SCAN+rVV10", "program": "dft", "energy_above_hull_meV_per_atom": 14, "magnetic_order": "none"}, "notes_on_the_results": {"notes": ["The second strongest line, at 248 cm⁻¹, is 82% as strong as the strongest, so a small error could make them change places.", "The Born charges, as means over directions and each element's atoms, are 1.92 for Mg, 2.03 for Zn and −1.95 for Te."]}, "run_times": {"this_property": ["r²SCAN+rVV10 finite-difference Γ-point phonons with their ground state (12 atoms, 36 k-points): 2.6 min on 16 vCPUs (AMD EPYC).", "r²SCAN DFPT permittivity and Born charges with their ground state (12 atoms, 36 k-points, further k-points of its own for the field's response): 7.0 min on 4 vCPUs (Intel Xeon Platinum 8259CL).", "Together these used 71 vCPU-minutes."]}}